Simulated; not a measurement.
{"formula": "LiH2AsO4", "space_group": "Pna2_1", "property": "second-order optical susceptibility", "method": {"name": "r²SCAN perturbation theory to third order, for the electrons at low frequency with the ions held", "program": "The DFT code, with our own scripts for the figures over directions", "known_error": "In our tests on 17 crystals with gaps over 1.5 eV in r²SCAN, a main entry was typically 15% from the one measured with infrared light and at worst 3 times it, in NaNO₂, and small entries were far rougher."}, "notes": ["The response has local fields but no excitons, and keeps r²SCAN's own gap, which is about 5.0 eV on its k-mesh, though a mesh can miss the band edges.", "d is half of χ⁽²⁾, in Voigt's notation with x, y and z along a, b and c. Symmetry, and Kleinman's at low frequency, gives the entries that aren't listed, and all change sign in the inverted crystal.", "A powder's d is Kurtz and Perry's root mean square over orientations, which ignores phase matching. The largest d is a size, without its sign.", "Miller's ratio is the powder's d over the cube of the mean linear susceptibility.", "The groups that contain hydrogen are held in one orientation here. In a real crystal such groups often turn or are disordered, which can average their share of the effect away.", "The remaining notes are on the crystal's structure and ground state.", "The gap in r²SCAN is typically 20 to 30% too narrow, by our tests."], "structure": {"cell": {"a": 6.401, "b": 7.711, "c": 7.308}, "sites": [["Li", "4a", 0.0182, 0.2148, 0], ["H", "4a", 0.016, 0.8786, 0.0574], ["H", "4a", 0.0168, 0.3633, 0.3276], ["As", "4a", 0.1976, 0.5799, 0.1739], ["O", "4a", 0.0596, 0.0114, 0.5971], ["O", "4a", 0.0785, 0.3808, 0.2001], ["O", "4a", 0.0778, 0.691, 0.0097], ["O", "4a", 0.2191, 0.6864, 0.3694]], "relaxed_in": "r²SCAN", "starting_structure": "a measured one from the Crystallography Open Database"}, "values": {"powder_d_pm_per_V": 0.41, "largest_d_with_pump_and_harmonic_polarised_alike_pm_per_V": 0.98, "light_polarised_for_that_d": "along c", "d_pm_per_V": {"d33": 0.98, "d31": -0.25, "d32": -0.01}, "refractive_indices_for_light_polarised": {"along a": 1.535, "along b": 1.552, "along c": 1.564}, "miller_ratio_pm_per_V": 0.148}, "ground_state": {"method": "r²SCAN", "program": "dft", "energy_above_hull_meV_per_atom": 5, "magnetic_order": "none"}, "run_times": {"this_property": ["r²SCAN DFPT Raman tensors and χ⁽²⁾ with their ground state (32 atoms, 18 k-points, 36-point k-mesh for the density and further k-points of its own for the field's response): 72 s on 16 vCPUs (AMD EPYC)."]}}